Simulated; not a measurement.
{"formula": "Y3CoO6", "space_group": "Cmc2_1", "property": "infrared spectrum", "method": {"name": "r²SCAN+U (U = 2.3 eV on Co), from the harmonic vibrations at Γ and the Born charges, with those charges from Berry phases, and with the electronic permittivity in HSE06", "program": "dft", "known_error": "In our tests of r²SCAN on 200 measured infrared and Raman lines of 41 crystals, half of the frequencies were within 1.6% and nine in ten within 7%, soft ones worst, but no intensity was compared with a measurement; none of those tests was on a magnet."}, "notes": ["In our tests HSE06's electronic permittivity was 5% below the measured one in MnO, and 7 to 25% below PBEsol+U's in four oxides.", "By symmetry, the optical modes are 13A2, seen in Raman spectra alone; and 16A1 + 12B1 + 16B2, seen in both Raman and infrared spectra.", "Only a few kinds of bond are examined in naming a mode's motion, so it may also stretch others.", "The lines are at their harmonic, transverse frequencies. Stability away from Γ wasn't calculated. Intensities are areas, averaged over directions and for a mole of the formula as it's written. A relative one has the largest as 100, and is null where symmetry forbids the line. Brackets give the direction of the field that is absorbed. Only the main shares of the kinetic energy are given.", "The remaining notes are on the crystal's structure and ground state.", "In our tests on oxides, the gap in r²SCAN with a U missed measured ones by 0.5 eV on average, and was about as often too wide as too narrow.", "r²SCAN+U can choose the wrong magnetic order, or give one to a crystal that really has none."], "caution": "Some of these results are doubtful; see the notes after them.", "structure": {"cell": {"a": 8.851, "b": 11.069, "c": 5.413}, "sites": [["Y", "4a", 0, 0.1025, 0], ["Y", "8b", 0.1964, 0.3918, 0.0504], ["Co", "4a", 0, 0.3142, 0.579], ["O", "4a", 0, 0.2841, 0.2483], ["O", "4a", 0, 0.4589, 0.7486], ["O", "8b", 0.1567, 0.2368, 0.766], ["O", "8b", 0.1606, 0.017, 0.2767]], "relaxed_in": "r²SCAN+U (U = 2.3 eV on Co)", "starting_structure": "a calculated one from the Alexandria database"}, "values": {"infrared_active_lines": 44, "strongest_line_cm-1": 351, "its_intensity_km_per_mol": 1593, "total_intensity_km_per_mol": 8384, "highest_polar_longitudinal_frequency_cm-1": 712, "lines": [{"frequency_cm-1": 90, "symmetry": "A2", "relative_intensity": null, "raman_active": true, "kinetic_energy": "Y 48%, Co 40%"}, {"frequency_cm-1": 117, "symmetry": "B1 (∥ a)", "relative_intensity": 0, "raman_active": true, "kinetic_energy": "Y 86%"}, {"frequency_cm-1": 134, "symmetry": "A1 (∥ c)", "relative_intensity": 0, "raman_active": true, "kinetic_energy": "Co 56%, Y 35%"}, {"frequency_cm-1": 135, "symmetry": "B1 (∥ a)", "relative_intensity": 0, "raman_active": true, "kinetic_energy": "Y 72%, Co 22%"}, {"frequency_cm-1": 136, "symmetry": "A2", "relative_intensity": null, "raman_active": true, "kinetic_energy": "Y 69%, Co 17%"}, {"frequency_cm-1": 140, "symmetry": "B2 (∥ b)", "relative_intensity": 3, "raman_active": true, "kinetic_energy": "Y 83%"}, {"frequency_cm-1": 148, "symmetry": "A1 (∥ c)", "relative_intensity": 3, "raman_active": true, "kinetic_energy": "Y 76%, O 19%"}, {"frequency_cm-1": 150, "symmetry": "A2", "relative_intensity": null, "raman_active": true, "kinetic_energy": "Y 68%, O 23%"}, {"frequency_cm-1": 166, "symmetry": "A1 (∥ c)", "relative_intensity": 0, "raman_active": true, "kinetic_energy": "Y 92%"}, {"frequency_cm-1": 168, "symmetry": "A2", "relative_intensity": null, "raman_active": true, "kinetic_energy": "Y 81%, O 18%"}, {"frequency_cm-1": 173, "symmetry": "B2 (∥ b)", "relative_intensity": 0, "raman_active": true, "kinetic_energy": "Y 70%, Co 22%"}, {"frequency_cm-1": 179, "symmetry": "A1 (∥ c)", "relative_intensity": 15, "raman_active": true, "kinetic_energy": "O 53%, Y 32%", "motion": "stretches Y–O"}, {"frequency_cm-1": 180, "symmetry": "B2 (∥ b)", "relative_intensity": 3, "raman_active": true, "kinetic_energy": "Co 48%, Y 38%"}, {"frequency_cm-1": 183, "symmetry": "B1 (∥ a)", "relative_intensity": 8, "raman_active": true, "kinetic_energy": "Y 50%, Co 36%"}, {"frequency_cm-1": 198, "symmetry": "B2 (∥ b)", "relative_intensity": 5, "raman_active": true, "kinetic_energy": "Y 45%, Co 36%, O 19%"}, {"frequency_cm-1": 204, "symmetry": "A2", "relative_intensity": null, "raman_active": true, "kinetic_energy": "Y 89%"}, {"frequency_cm-1": 210, "symmetry": "A1 (∥ c)", "relative_intensity": 0, "raman_active": true, "kinetic_energy": "Y 60%, O 26%"}, {"frequency_cm-1": 230, "symmetry": "B2 (∥ b)", "relative_intensity": 2, "raman_active": true, "kinetic_energy": "Y 91%"}, {"frequency_cm-1": 240, "symmetry": "B1 (∥ a)", "relative_intensity": 3, "raman_active": true, "kinetic_energy": "O 97%", "motion": "turns CoO₄ groups"}, {"frequency_cm-1": 253, "symmetry": "A1 (∥ c)", "relative_intensity": 3, "raman_active": true, "kinetic_energy": "O 61%, Co 26%"}, {"frequency_cm-1": 255, "symmetry": "A2", "relative_intensity": null, "raman_active": true, "kinetic_energy": "O 74%, Y 18%", "motion": "stretches Y–O"}, {"frequency_cm-1": 271, "symmetry": "B1 (∥ a)", "relative_intensity": 1, "raman_active": true, "kinetic_energy": "Y 79%"}, {"frequency_cm-1": 285, "symmetry": "A1 (∥ c)", "relative_intensity": 0, "raman_active": true, "kinetic_energy": "Y 70%, O 25%"}, {"frequency_cm-1": 287, "symmetry": "B2 (∥ b)", "relative_intensity": 4, "raman_active": true, "kinetic_energy": "Y 71%, O 22%"}, {"frequency_cm-1": 294, "symmetry": "B1 (∥ a)", "relative_intensity": 88, "raman_active": true, "kinetic_energy": "O 83%", "motion": "stretches Y–O"}, {"frequency_cm-1": 297, "symmetry": "A2", "relative_intensity": null, "raman_active": true, "kinetic_energy": "O 89%", "motion": "turns CoO₄ groups"}, {"frequency_cm-1": 305, "symmetry": "A1 (∥ c)", "relative_intensity": 8, "raman_active": true, "kinetic_energy": "O 65%, Y 33%", "motion": "stretches Y–O"}, {"frequency_cm-1": 317, "symmetry": "B2 (∥ b)", "relative_intensity": 95, "raman_active": true, "kinetic_energy": "O 71%, Y 21%", "motion": "stretches Y–O"}, {"frequency_cm-1": 327, "symmetry": "B1 (∥ a)", "relative_intensity": 9, "raman_active": true, "kinetic_energy": "O 86%", "motion": "stretches Y–O"}, {"frequency_cm-1": 331, "symmetry": "A2", "relative_intensity": null, "raman_active": true, "kinetic_energy": "O 87%", "motion": "stretches Y–O"}, {"frequency_cm-1": 333, "symmetry": "B1 (∥ a)", "relative_intensity": 7, "raman_active": true, "kinetic_energy": "O 91%", "motion": "stretches Y–O"}, {"frequency_cm-1": 333, "symmetry": "B2 (∥ b)", "relative_intensity": 10, "raman_active": true, "kinetic_energy": "O 88%", "motion": "bends CoO₄ groups"}, {"frequency_cm-1": 336, "symmetry": "A1 (∥ c)", "relative_intensity": 0, "raman_active": true, "kinetic_energy": "O 93%", "motion": "bends CoO₄ groups"}, {"frequency_cm-1": 351, "symmetry": "A1 (∥ c)", "relative_intensity": 100, "raman_active": true, "kinetic_energy": "O 84%", "motion": "stretches Y–O"}, {"frequency_cm-1": 353, "symmetry": "B2 (∥ b)", "relative_intensity": 0, "raman_active": true, "kinetic_energy": "O 99%", "motion": "turns CoO₄ groups"}, {"frequency_cm-1": 367, "symmetry": "B1 (∥ a)", "relative_intensity": 5, "raman_active": true, "kinetic_energy": "O 97%", "motion": "turns CoO₄ groups"}, {"frequency_cm-1": 367, "symmetry": "A2", "relative_intensity": null, "raman_active": true, "kinetic_energy": "O 98%", "motion": "stretches Y–O"}, {"frequency_cm-1": 391, "symmetry": "A2", "relative_intensity": null, "raman_active": true, "kinetic_energy": "O 92%", "motion": "stretches Y–O"}, {"frequency_cm-1": 398, "symmetry": "A1 (∥ c)", "relative_intensity": 3, "raman_active": true, "kinetic_energy": "O 82%, Co 16%", "motion": "stretches Y–O"}, {"frequency_cm-1": 404, "symmetry": "A2", "relative_intensity": null, "raman_active": true, "kinetic_energy": "O 97%", "motion": "stretches Y–O"}, {"frequency_cm-1": 413, "symmetry": "A1 (∥ c)", "relative_intensity": 35, "raman_active": true, "kinetic_energy": "O 94%", "motion": "stretches Y–O"}, {"frequency_cm-1": 421, "symmetry": "B1 (∥ a)", "relative_intensity": 13, "raman_active": true, "kinetic_energy": "O 94%", "motion": "stretches Y–O"}, {"frequency_cm-1": 424, "symmetry": "B2 (∥ b)", "relative_intensity": 3, "raman_active": true, "kinetic_energy": "O 88%", "motion": "stretches Y–O"}, {"frequency_cm-1": 445, "symmetry": "B2 (∥ b)", "relative_intensity": 4, "raman_active": true, "kinetic_energy": "O 89%", "motion": "stretches Y–O"}, {"frequency_cm-1": 471, "symmetry": "B1 (∥ a)", "relative_intensity": 0, "raman_active": true, "kinetic_energy": "O 89%", "motion": "stretches Co–O antisymmetrically"}, {"frequency_cm-1": 505, "symmetry": "B2 (∥ b)", "relative_intensity": 22, "raman_active": true, "kinetic_energy": "O 96%"}, {"frequency_cm-1": 515, "symmetry": "A2", "relative_intensity": null, "raman_active": true, "kinetic_energy": "O 91%", "motion": "stretches Co–O antisymmetrically"}, {"frequency_cm-1": 524, "symmetry": "A1 (∥ c)", "relative_intensity": 1, "raman_active": true, "kinetic_energy": "O 87%", "motion": "stretches Co–O antisymmetrically"}, {"frequency_cm-1": 537, "symmetry": "B2 (∥ b)", "relative_intensity": 12, "raman_active": true, "kinetic_energy": "O 92%"}, {"frequency_cm-1": 551, "symmetry": "B1 (∥ a)", "relative_intensity": 21, "raman_active": true, "kinetic_energy": "O 95%", "motion": "stretches Y–O"}, {"frequency_cm-1": 558, "symmetry": "A1 (∥ c)", "relative_intensity": 2, "raman_active": true, "kinetic_energy": "O 90%", "motion": "stretches Y–O"}, {"frequency_cm-1": 575, "symmetry": "B2 (∥ b)", "relative_intensity": 1, "raman_active": true, "kinetic_energy": "O 85%"}, {"frequency_cm-1": 593, "symmetry": "A2", "relative_intensity": null, "raman_active": true, "kinetic_energy": "O 97%", "motion": "stretches Y–O"}, {"frequency_cm-1": 608, "symmetry": "A1 (∥ c)", "relative_intensity": 27, "raman_active": true, "kinetic_energy": "O 83%, Co 16%", "motion": "stretches Co–O antisymmetrically"}, {"frequency_cm-1": 624, "symmetry": "A1 (∥ c)", "relative_intensity": 8, "raman_active": true, "kinetic_energy": "O 99%", "motion": "stretches Co–O symmetrically"}, {"frequency_cm-1": 639, "symmetry": "B2 (∥ b)", "relative_intensity": 0, "raman_active": true, "kinetic_energy": "O 97%", "motion": "stretches Co–O"}, {"frequency_cm-1": 650, "symmetry": "B2 (∥ b)", "relative_intensity": 0, "raman_active": true, "kinetic_energy": "O 93%", "motion": "stretches Co–O"}]}, "ground_state": {"method": "r²SCAN+U", "program": "dft", "energy_above_hull_meV_per_atom": 33, "magnetic_order": "ferromagnetic"}, "notes_on_the_results": {"notes": ["The second strongest line, at 317 cm⁻¹, is 95% as strong as the strongest, so a small error could make them change places.", "The Born charges, as means over directions and each element's atoms, are 3.84 for Y, 2.84 for Co and −2.39 for O. A line's dipole needn't follow from the mean Born charges, since their principal values run from 2.23 to 3.58 for Co and from −3.56 to −1.80 for O."]}, "run_times": {"this_property": ["r²SCAN+U finite-difference Γ-point phonons with their ground state (20 atoms, 54 k-points, spin-polarised): 17 min on 16 vCPUs (Intel Xeon).", "r²SCAN+U single point with Berry-phase polarisation, 35 runs (20 atoms, 96 k-points, spin-polarised): 22 s to 1.9 min each on 16 vCPUs, summing to 30 min.", "HSE06 single point (20 atoms, 16 k-points, spin-polarised): 3.5 min on 16 vCPUs (Intel Xeon).", "HSE06 DFPT permittivity and Born charges with their ground state (20 atoms, 16 k-points, further k-points of its own for the field's response, spin-polarised): 7.2 min on 32 vCPUs (Intel Xeon).", "Together these used 17 vCPU-hours."]}}